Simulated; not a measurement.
{"formula": "CaSnB2S6", "space_group": "R-3", "property": "lattice thermal conductivity", "of": {"temperature_K": 600}, "method": {"name": "the phonons' Boltzmann equation with three-phonon, four-phonon and isotope scattering, and wave-like tunnelling between branches, on forces from r²SCAN", "program": "The DFT code, phono3py 4.13 and FourPhonon 1.3, with our own scripts for the force constants", "known_error": "In our test of r²SCAN near 300 K on 7 crystals with such strongly damped phonons, it was typically a factor of 1.4 from the measured value, and mostly too low."}, "notes": ["The crystal is taken as perfectly ordered, and any mixing of its elements on one kind of site, as in a solid solution, would usually lower the conductivity, and greatly if their masses differ widely.", "The conductivity is a mean over directions, for the perfect lattice as it is at 0 K, whether or not that survives to this temperature.", "The force constants were fitted to the forces in 142 randomly displaced supercells, with Born charges found by perturbation theory with r²SCAN.", "The strongest bonds set the cubic forces' share, which says little of a loosely held atom.", "The carriers' medians are weighted by the heat that each mode carries, and that of the free path needn't be the product of the other two. These medians follow whichever modes still carry the heat, so more scattering can raise them.", "Branches are counted from the lowest at each wavevector.", "The phonons' mesh has 1,089 wavevectors, and a listed mode's share of the heat is that of all its equivalent wavevectors together. The modes nearest Γ also stand for the longer waves that the mesh misses, so their shares, and those of the lowest frequencies, depend on the mesh. The four-phonon rates are sampled at random, so the lifetime and share of a mode that is scattered mostly that way can be far off.", "Tunnelling between branches is in the conductivity, and is left out of the shares of the heat and of the medians.", "Wavevectors q are in the reciprocal axes of the conventional cell.", "The values leave out spin–orbit coupling.", "The remaining notes are on the crystal's structure and ground state.", "The gap in r²SCAN is typically 20 to 30% too narrow, by our tests."], "caution": "Some of these results are doubtful; see the notes after them.", "values": {"conductivity_W_per_m_K": 1.3, "conductivity_by_axis_W_per_m_K": {"a": 1.4, "b": 1.4, "c": 1.0}, "isotopically_pure_conductivity_W_per_m_K": 1.3, "conductivity_in_100_nm_grains_W_per_m_K": 1.1, "conductivity_by_axis_within_one_100_nm_grain_W_per_m_K": {"a": 1.2, "b": 1.2, "c": 0.84}, "frequency_below_which_heat_is_carried_in_100_nm_grains_cm-1": {"50%": 51, "90%": 176}, "percent_of_heat_by_the_lowest_three_branches_in_100_nm_grains": 67, "lattice_thermal_diffusivity_mm2_per_s": 0.7, "isochoric_heat_capacity_MJ_per_m3_K": 1.83, "heat_carriers": {"median_free_path_nm": 16, "median_speed_km_per_s": 2.7, "median_lifetime_ps": 5.2, "percent_of_heat_capacity_that_carries_half_the_heat": 0.48}, "frequency_below_which_heat_is_carried_cm-1": {"50%": 41, "90%": 159}, "percent_of_heat_by_frequency_cm-1": {"0 to 25": 17, "25 to 50": 41, "50 to 75": 14, "75 to 100": 8, "100 to 125": 5, "125 to 150": 4, "150 to 175": 3, "175 to 200": 3, "200 to 225": 3, "over 225": 2}, "percent_of_heat_by_branch": {"1": 21, "2": 28, "3": 26, "4": 2, "5": 2, "6": 3, "7 to 30": 18}, "modes_that_carry_the_most_heat": [{"branch": 3, "at": "q = (1/11, 0, 0)", "equivalent_wavevectors": 6, "frequency_cm-1": 36, "speed_km_per_s": 6.0, "lifetime_ps": 15, "percent_of_heat": 10.6}, {"branch": 2, "at": "q = (1/11, 0, 0)", "equivalent_wavevectors": 6, "frequency_cm-1": 21, "speed_km_per_s": 3.6, "lifetime_ps": 19, "percent_of_heat": 4.9}, {"branch": 3, "at": "q = (0, 0, 1/3)", "equivalent_wavevectors": 2, "frequency_cm-1": 25, "speed_km_per_s": 4.5, "lifetime_ps": 31, "percent_of_heat": 4.4}, {"branch": 1, "at": "q = (1/11, 0, 1/3)", "equivalent_wavevectors": 6, "frequency_cm-1": 22, "speed_km_per_s": 2.7, "lifetime_ps": 27, "percent_of_heat": 3.3}, {"branch": 2, "at": "q = (1/11, 0, 1/3)", "equivalent_wavevectors": 6, "frequency_cm-1": 23, "speed_km_per_s": 2.9, "lifetime_ps": 21, "percent_of_heat": 3.1}, {"branch": 3, "at": "q = (0, 1/11, 1/3)", "equivalent_wavevectors": 6, "frequency_cm-1": 41, "speed_km_per_s": 5.0, "lifetime_ps": 6.7, "percent_of_heat": 2.9}, {"branch": 1, "at": "q = (0, 1/11, 1/3)", "equivalent_wavevectors": 6, "frequency_cm-1": 23, "speed_km_per_s": 2.8, "lifetime_ps": 18, "percent_of_heat": 2.4}, {"branch": 1, "at": "q = (1/11, 0, 0)", "equivalent_wavevectors": 6, "frequency_cm-1": 15, "speed_km_per_s": 2.6, "lifetime_ps": 17, "percent_of_heat": 2.2}], "heat_capacity_weighted_anharmonic_linewidth_percent_of_frequency": 5.9, "that_linewidth_without_four_phonon_scattering_percent": 3.7, "cubic_forces_at_classical_thermal_displacements_percent_of_harmonic": 25, "four_phonon_percent_of_heat_carrying_phonons_scattering": 23, "tunnelling_percent_of_conductivity": 24}, "structure": {"cell": {"a": 6.062, "c": 19.936}, "sites": [["Ca", "3a", 0, 0, 0], ["Sn", "3b", 0, 0, 0.5], ["B", "6c", 0, 0, 0.2381], ["S", "18f", 0.0118, 0.3039, 0.2429]], "relaxed_in": "r²SCAN", "starting_structure": "a calculated one from the Open Quantum Materials Database"}, "ground_state": {"method": "r²SCAN", "program": "dft", "energy_above_hull_meV_per_atom": 74, "magnetic_order": "none"}, "notes_on_the_results": {"notes": ["The conductivity would be 29% higher without four-phonon scattering, and unchanged in the relaxation-time approximation.", "Our own correction for the longest sound waves, which phono3py's mesh samples poorly, gives 12% of the conductivity.", "The grains' walls are taken to scatter every phonon. The conductivity in grains includes 0.31 W/(m K) of tunnelling, which was calculated again with the walls' scattering added to the modes' widths. The values by axis within one grain include tunnelling.", "Tunnelling isn't calculated again for the mean values without four-phonon scattering and with one isotope of each element, but is held at 0.31 W/(m K).", "By the fitted force constants, the lowest optical mode at Γ is 67 cm⁻¹, with 77% of its kinetic energy on S and 14% on Ca; and the lowest mode of the waves that double the cell, at q = (0, 1/2, 1), is 50 cm⁻¹, with 48% of its kinetic energy on Sn, 29% on S and 22% on Ca. A mode can be low because its atoms are heavy, so these shares needn't show which atom is held most loosely.", "At 600 K its phonons are strongly damped. Heat then also shifts their frequencies, which is left out, and can change the value by a third or more.", "A separate calculation of its harmonic spectrum, by frozen waves, found no imaginary mode at its own wavevectors."]}, "run_times": {"this_property": ["Drawing of randomly displaced supercells: 1 s on 4 vCPUs (Intel Xeon).", "r²SCAN single point, 116 runs: from 5 s (40 atoms, 9 k-points) to 17 s (50 atoms, 18 k-points) on 16 vCPUs, summing to 16 min.", "r²SCAN single point, 30 runs: from 8 s (30 atoms, 9 k-points) to 26 s (40 atoms, 2×2×2 k-mesh) on 4 vCPUs, summing to 8.6 min.", "r²SCAN DFPT permittivity and Born charges with their ground state (10 atoms, 81 k-points, further k-points of its own for the field's response): 23 s on 16 vCPUs (Intel Xeon).", "phono3py and FourPhonon, phonon Boltzmann transport with three-phonon scattering and randomly sampled four-phonon processes, after a fit of force constants to given forces (10 atoms, 1,089 three-phonon q-points): 4.1 min on 16 vCPUs (AMD EPYC).", "Together these used 6.1 vCPU-hours."]}}